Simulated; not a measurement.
{"formula": "C15H15NO", "space_group": "P2_1", "property": "Bader charges", "method": {"name": "r²SCAN+rVV10, with Bader's analysis of the density", "program": "our DFT code", "known_error": "In our tests on over 100 crystals, our DFT code's and VASP's mean charges of an element differed by 0.01 e in the median, and by about 0.3 e at most, in perchlorates, where our DFT code's match a calculation with all the electrons."}, "notes": ["Sites are numbered by element in the order of the structure's list, and are given only where an element's atoms differ by 0.05 e or more.", "A Bader charge is not an oxidation state: in a salt it's usually smaller, and in an alloy it also counts how the atoms share the space.", "Our own script averages the atoms' charges, and gives any maximum of the density on a bond between two like atoms of a non-metal or metalloid to those atoms.", "The remaining notes are on the crystal's structure and ground state.", "In a crystal of molecules, the gap in r²SCAN+rVV10 was typically 35 to 45% narrower than by G₀W₀ in our tests."], "structure": {"cell": {"a": 7.152, "b": 10.04, "c": 8.506, "beta": 107.68}, "sites": [["C", "2a", 0.0219, 0, 0.1265], ["C", "2a", 0.0367, 0.237, 0.6457], ["C", "2a", 0.0569, 0.211, 0.491], ["C", "2a", 0.1103, 0.3781, 0.906], ["C", "2a", 0.139, 0.3419, 0.7406], ["C", "2a", 0.1751, 0.2911, 0.4273], ["C", "2a", 0.2365, 0.9857, 0.1896], ["C", "2a", 0.2617, 0.4199, 0.6781], ["C", "2a", 0.2785, 0.3958, 0.5222], ["C", "2a", 0.3075, 0.4056, 0.0362], ["C", "2a", 0.334, 0.9386, 0.7153], ["C", "2a", 0.3506, 0.5247, 0.124], ["C", "2a", 0.3757, 0.8199, 0.8039], ["C", "2a", 0.4474, 0.3038, 0.0724], ["C", "2a", 0.4706, 0.0413, 0.753], ["H", "2a", 0.0206, 0.6268, 0.5787], ["H", "2a", 0.0579, 0.6748, 0.3068], ["H", "2a", 0.0435, 0.5882, 0.8382], ["H", "2a", 0.0811, 0.1915, 0.9747], ["H", "2a", 0.1352, 0.9515, 0.9402], ["H", "2a", 0.187, 0.2734, 0.3048], ["H", "2a", 0.1954, 0.9507, 0.6189], ["H", "2a", 0.246, 0.6062, 0.098], ["H", "2a", 0.2962, 0.8857, 0.2054], ["H", "2a", 0.2685, 0.7401, 0.7769], ["H", "2a", 0.3227, 0.0616, 0.2705], ["H", "2a", 0.3456, 0.4999, 0.7531], ["H", "2a", 0.3731, 0.4576, 0.4744], ["H", "2a", 0.4167, 0.2111, 0.0035], ["H", "2a", 0.4385, 0.1349, 0.6863], ["O", "2a", 0.0092, 0.2782, 0.9643], ["N", "2a", 0.1413, 0.0295, 0.018]], "relaxed_in": "r²SCAN+rVV10", "starting_structure": "a measured one from the Crystallography Open Database"}, "values": {"mean_charges_e": {"C": 0.03, "H": 0.12, "O": -1.2, "N": -1.04}, "charges_of_unlike_sites_e": {"C1": 0.25, "C2": -0.04, "C3": -0.05, "C4": 0.61, "C5": -0.05, "C6": -0.05, "C7": 0.21, "C8": -0.06, "C9": -0.05, "C10": -0.04, "C11": -0.04, "C12": -0.06, "C13": -0.05, "C14": -0.06, "C15": -0.05, "H1": 0.04, "H2": 0.06, "H3": 0.04, "H4": 0.62, "H5": 0.42, "H6": 0.06, "H7": 0.06, "H8": 0.07, "H9": 0.08, "H10": 0.04, "H11": 0.05, "H12": 0.04, "H13": 0.06, "H14": 0.07, "H15": 0.06}, "mean_basin_volumes_Å3": {"C": 10.6, "H": 6.1, "O": 15.0, "N": 13.9}}, "ground_state": {"method": "r²SCAN+rVV10", "program": "our DFT code", "energy_above_hull_meV_per_atom": 196, "magnetic_order": "none"}, "notes_on_the_results": {"notes": ["The basins leave out 4% of the cell, where the density is under 0.001 electrons per bohr³."]}, "run_times": {"this_property": ["Our DFT code, r²SCAN+rVV10 single point with Bader charges (64 atoms, 72 k-points): 41 s on 16 vCPUs (AMD EPYC)."]}}